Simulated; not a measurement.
{"formula": "CaAg4Al6", "space_group": "P-6m2", "property": "orbital make-up of the electronic states", "method": {"name": "r²SCAN, with Löwdin's projections of the states", "program": "our DFT code", "known_error": "In our tests on 61 crystals, our DFT code and VASP agreed within 0.05 eV on a centre and 1 point on a share nine times in ten, but another choice of orbitals often changes a share by 10 to 60% of itself, and typically moves a centre by 0.1 eV, or by 0.3 for an early metal's d and 0.7 for a metal's p."}, "notes": ["Our DFT code projects the states on free atoms' orbitals, made orthogonal by Löwdin's method, and our own script averages over energy, so counts and shares are approximate.", "A shell's centre is the mean energy of the middle 80% of its filled states, over all its element's atoms, and its marks are the means around their 10% and 90% points. Its count includes its share of the bonds, so a formally empty shell has one too.", "Energies are from the Fermi level, and states are counted down to −12 eV, or −17 for Al 3p. A shell may have gaps between its marks, so its centre is a mean and needn't be a level. Weight in a distant band can pull a mark far out, and the centre too.", "Densities of states are of both spins, and are converged to about 5%, except beside narrow peaks and in dips. Those at the Fermi level are averaged over about 0.1 eV, so beside a steep edge they take in its tail.", "The rest of the states lies in shells that aren't named, such as most elements' outer s, or in no orbital, as between the atoms. Most metals' empty p shells aren't projected on, so their neighbours' counts and shares take in part of that weight.", "The empty d shell of Ca is projected on for the shares, and not for the counts.", "The d shell of Ca is wide enough to take in part of the neighbours' states, so its weight at the Fermi level can be too high."], "values": {"filled_shells": {"Ag 4d": {"electrons_per_atom": 9.7, "centre_eV": -6.18, "lower_mark_eV": -7.2, "upper_mark_eV": -5.0}, "Al 3p": {"electrons_per_atom": 2.4, "centre_eV": -3.73, "lower_mark_eV": -7.9, "upper_mark_eV": -0.8}}, "states_at_the_fermi_level_per_eV_per_atom": 0.32, "mean_states_per_eV_per_atom_in_ranges_from_the_fermi_level": {"−1.5 to 0 eV": 0.29, "−0.3 to 0 eV": 0.28, "0 to 0.3 eV": 0.27, "0 to 1.5 eV": 0.28}, "shares_at_the_fermi_level_percent": {"Al 3p": 54, "Ca 3d": 10, "Ag 4d": 5, "the rest": 32}, "states_at_the_fermi_level_per_eV_per_atom_of_its_element": {"Ca 3d": 0.34, "Ag 4d": 0.046, "Al 3p": 0.32}}, "structure": {"cell": {"a": 7.438, "c": 4.21}, "sites": [["Ca", "1a", 0, 0, 0], ["Ag", "1c", "1/3", "2/3", 0], ["Ag", "3k", 0.7991, 0.2009, 0.5], ["Al", "3j", 0.536, 0.464, 0], ["Al", "3k", 0.2037, 0.7963, 0.5]], "relaxed_in": "r²SCAN", "starting_structure": "a calculated one from the Alexandria database"}, "ground_state": {"method": "r²SCAN", "program": "our DFT code", "energy_above_hull_meV_per_atom": 38, "magnetic_order": "none"}, "notes_on_the_results": {"notes": ["Within 1.5 eV of the Fermi level the density of states, per eV and atom and averaged over about 0.1 eV, is highest (0.44) at the upper end of that range. Within 1.5 eV of the Fermi level it is lowest (0.23) at +0.95 eV."]}, "run_times": {"this_property": ["Our DFT code, r²SCAN single point with density of states, 2 runs (11 atoms, 324 k-points, 1,600-point k-mesh for the density of states): 18 to 19 s each on 16 vCPUs (AMD EPYC).", "Of these, the runs added for the analysis of the shells (methods run: r²SCAN) used 4.8 vCPU-minutes.", "Of these, the runs added for the analysis of the Fermi level (methods run: r²SCAN) used 5.1 vCPU-minutes.", "A calculation may also rest on runs that weren't added for it."]}}